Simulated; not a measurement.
{"formula": "Ba2TbNbO6", "space_group": "I4/m", "property": "relaxed structure and ground state", "method": {"name": "PBE+D3", "program": "our DFT code", "in_general": "The crystal is relaxed with density functional theory in our DFT code, a plane-wave PAW code, using PBE+D3, with spin. That is PBE, a GGA functional, with the D3(BJ) correction for dispersion forces. DFT starts from a learned potential's guess (PET-MAD or PET-OMat) where that lies near the starting structure, and from the starting structure too where the guess goes far. A few collinear magnetic orders are tried wherever a moment survives, and the relaxation keeps the starting symmetry unless such an order lowers it. All this is at 0 K, for perfectly ordered crystals, without zero-point energy, spin–orbit coupling or a Hubbard U.", "caveats": ["Holding 4f in the core can leave false steps in formation energy against La and Lu, which keep it in the valence. We haven't measured them in PBE+D3. A frozen 4f shell overstates the lanthanides' contraction. In our r²SCAN tests against measured cells, insulators' volumes were typically 2% too large with Pr or Nd and 1 to 2% too small with Dy to Tm, against 0.5% too large with Y, La or Lu.", "Tb's filled 4f level can really lie above the anions' bands, and narrow the gap greatly. Tb₂O₃'s measured optical gap is 3.8 eV (quoted by Gillen et al., arXiv:1208.0503), while in our test HSE06 gave 5.1 with that shell frozen.", "Our PAW files hold the 4f electrons of Tb in the core, as those of a trivalent ion, so its 4f moments and levels are left out unless a method treats that shell by name."]}, "notes": ["Tb is calculated as trivalent, with its 4f electrons held in the core, so their moment and levels are left out. Its PAW file is pslibrary's, regenerated by Quantum ESPRESSO 7.5's atomic code with an added f projector that was set by agreement with VASP."], "structure": {"cell": {"a": 5.965, "c": 8.534}, "sites": [["Ba", "4d", 0, 0.5, 0.25], ["Tb", "2a", 0, 0, 0], ["Nb", "2b", 0, 0, 0.5], ["O", "4e", 0, 0, 0.2648], ["O", "8h", 0.2273, 0.3035, 0]], "relaxed_in": "PBE+D3", "starting_structure": "a measured one from the Crystallography Open Database", "before_relaxation": {"space_group": "I4/m", "cell": {"a": 5.984, "c": 8.482}, "sites": [["Ba", "4d", 0, 0.5, 0.25], ["Tb", "2a", 0, 0, 0], ["Nb", "2b", 0, 0, 0.5], ["O", "4e", 0, 0, 0.271], ["O", "8h", 0.242, 0.292, 0]]}}, "values": {"volume_Å3_per_atom": 15.18, "density_g_per_cm3": 6.81, "formation_energy_eV_per_atom": -3.166, "band_gap_eV": 3.16, "least_direct_gap_eV": 3.18, "magnetic_order_without_4f_moments": "none"}, "measured": ["Measured at an unlisted temperature: a = 5.984 Å and c = 8.482 Å (Fu and IJdo, Journal of Solid State Chemistry 179, 1022, 2006; COD 1528501). The relaxed volume is the same. In the measured cell, the relaxed fractional coordinates put every atom within 0.12 Å of its measured place."], "notes_on_the_results": {"notes": ["Relaxed Ba₂TbNbO₆: space group I4/m, 10 atoms in the primitive cell, 15.18 Å³ per atom, 6.81 g/cm³", "Neighbours: Ba has 12 O (4 at 2.79, 4 at 2.99 and 4 at 3.24 Å) [BaO₁₂ cuboctahedron]. Tb has 6 O at 2.26 Å [TbO₆ octahedron]. Nb has 6 O (4 at 2.00 and 2 at 2.01 Å) [NbO₆ octahedron]. O1 has 1 Nb at 2.01 Å, 1 Tb at 2.26 Å and 4 Ba at 2.99 Å. O2 has 1 Nb at 2.00 Å, 1 Tb at 2.26 Å and 4 Ba (2 at 2.79 and 2 at 3.24 Å). The shortest Ba–Tb distance is 3.67 Å and Ba–Nb 3.67 Å.", "Formation energy: −3.166 eV per atom, from bcc Ba (space group Im-3m), hcp Tb (space group P6_3/mmc), bcc Nb (space group Im-3m) and O₂ molecules.", "Holding 4f in the core can leave false steps in formation energy against La and Lu, which keep it in the valence. We haven't measured them in PBE+D3. A frozen 4f shell overstates the lanthanides' contraction. In our r²SCAN tests against measured cells, insulators' volumes were typically 2% too large with Pr or Nd and 1 to 2% too small with Dy to Tm, against 0.5% too large with Y, La or Lu. Tb's filled 4f level can really lie above the anions' bands, and narrow the gap greatly. Tb₂O₃'s measured optical gap is 3.8 eV (quoted by Gillen et al., arXiv:1208.0503), while in our test HSE06 gave 5.1 with that shell frozen.", "Magnetism: no moments survive from a start with parallel spins. Tb's 4f moment is left out, since its 4f electrons are held in the core.", "Band gap (PBE+D3): 3.16 eV, indirect, from a point near k = (0.14, 0, 1) to the zone-boundary point k = (0.5, 0.5, 0). The least direct gap is 3.18 eV, at the zone-boundary point k = (0.5, 0.5, 0). Here k is in the reciprocal axes of the conventional cell."]}, "run_times": {"this_calculation": ["Our DFT code, PBE+D3 single point, 2 runs (10 atoms): 6 s (245 k-points) and 8 s (4×4×4 k-mesh, spin-polarised) on 4 vCPUs (AMD EPYC).", "Our DFT code, PBE+D3 relaxation (10 atoms, 4×4×4 k-mesh, 6 steps): 14 s on 4 vCPUs (AMD EPYC).", "Our DFT code, PBE+D3 single point with band energies, 2 runs (10 atoms, 4×4×4 k-mesh): 5 s (bands at 27 k-points) and 7 s (bands at 77 k-points) on 4 vCPUs (AMD EPYC).", "s-dftd3, D3 dispersion energies at several volumes (10 atoms): 1 s on 4 vCPUs (AMD EPYC).", "Together these used 2.7 vCPU-minutes."]}}